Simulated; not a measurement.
{"series": "7.72 guests per nm² at the asymmetric 86° boundary (8 -9 1 5)/(4 -3 -1 -15) of Ru (hcp)", "what_changes": "the guest", "about": "These values are gathered from the members' own records, and the series may have further members that aren't given here. A pair of members is compared in the methods that have both. The methods disagree on it if two put it in opposite orders, each by more than any stated margin, and it's otherwise too close to tell if one is within that margin. Signs are counted likewise. A percentage is null where the mean size is within the margin. Agreement between methods doesn't show that they're right.", "quantities": [{"quantity": "the added specific resistance at 300 K, in fΩ m²", "methods_and_checks": ["Plane-wave DFT, of one flat boundary in a small repeat, which r²SCAN relaxed from learned potentials' proposals. Clean, it has about 0.81 fΩ m² in r²SCAN. A resistance is from the Landauer transmission, and leaves out the perfect crystals' ballistic one. We found no usable measurement of what a known amount of an impurity adds to a boundary's resistance. On elemental metals' clean boundaries this method missed its lab check, as in earlier studies, since real polycrystals resisted up to several times as much. These energies haven't been compared with measurements."], "members": [{"member": "C", "note": "The host has changed its form, which the added resistance includes. With the guests taken out again, r²SCAN relaxes it to 0.72 eV a repeat above the clean form, where it has 0.743 fΩ m² against the clean form's 0.814. Fewer than two of the independent searches ended on a form that r²SCAN puts within 0.03 J/m² of this one, so a lower one may well exist.", "r²SCAN": 0.044, "PBEsol": 0.042, "LAK": 0.044}, {"member": "O", "note": "The host has changed its form, which the added resistance includes. With the guests taken out again, r²SCAN relaxes it to 1.12 eV a repeat above the clean form, where it has 0.869 fΩ m² against the clean form's 0.814. Fewer than two of the independent searches ended on a form that r²SCAN puts within 0.03 J/m² of this one, so a lower one may well exist.", "r²SCAN": 0.179, "PBEsol": 0.162, "LAK": 0.194}], "agreement": {"margin": 0.01, "all methods": {"on_each_member's_sign": {"agree": 2, "disagree": 0}, "on_each_pair's_order": {"agree": 1, "disagree": 0}}, "PBEsol against r²SCAN": {"on_each_member's_sign": {"agree": 2, "disagree": 0}, "on_each_pair's_order": {"agree": 1, "disagree": 0}, "mean_difference": -0.0095, "mean_absolute_difference_as_percent_of_the_mean_size": 8.5, "mean_absolute_difference_in_changes_between_members_as_percent_of_their_mean_size": 11.1}, "LAK against r²SCAN": {"on_each_member's_sign": {"agree": 2, "disagree": 0}, "on_each_pair's_order": {"agree": 1, "disagree": 0}, "mean_difference": 0.0075, "mean_absolute_difference_as_percent_of_the_mean_size": 6.7, "mean_absolute_difference_in_changes_between_members_as_percent_of_their_mean_size": 11.1}}}, {"quantity": "the segregation energy from the bulk, in eV for each guest, which favours the boundary if negative", "methods_and_checks": ["Plane-wave DFT, of one flat boundary in a small repeat, which r²SCAN relaxed from learned potentials' proposals. Clean, it has about 0.81 fΩ m² in r²SCAN. A resistance is from the Landauer transmission, and leaves out the perfect crystals' ballistic one. We found no usable measurement of what a known amount of an impurity adds to a boundary's resistance. On elemental metals' clean boundaries this method missed its lab check, as in earlier studies, since real polycrystals resisted up to several times as much. These energies haven't been compared with measurements."], "members": [{"member": "C", "note": "The host has changed its form, which the added resistance includes. With the guests taken out again, r²SCAN relaxes it to 0.72 eV a repeat above the clean form, where it has 0.743 fΩ m² against the clean form's 0.814. Fewer than two of the independent searches ended on a form that r²SCAN puts within 0.03 J/m² of this one, so a lower one may well exist.", "r²SCAN": -1.38, "PBEsol": -1.41, "RPBE": -1.19}, {"member": "O", "note": "The host has changed its form, which the added resistance includes. With the guests taken out again, r²SCAN relaxes it to 1.12 eV a repeat above the clean form, where it has 0.869 fΩ m² against the clean form's 0.814. Fewer than two of the independent searches ended on a form that r²SCAN puts within 0.03 J/m² of this one, so a lower one may well exist.", "r²SCAN": -2.72, "PBEsol": -2.78, "RPBE": -2.59}], "agreement": {"margin": 0.1, "all methods": {"on_each_member's_sign": {"agree": 2, "disagree": 0}, "on_each_pair's_order": {"agree": 1, "disagree": 0}}, "PBEsol against r²SCAN": {"on_each_member's_sign": {"agree": 2, "disagree": 0}, "on_each_pair's_order": {"agree": 1, "disagree": 0}, "mean_difference": -0.045, "mean_absolute_difference_as_percent_of_the_mean_size": 2.2, "mean_absolute_difference_in_changes_between_members_as_percent_of_their_mean_size": 2.2}, "RPBE against r²SCAN": {"on_each_member's_sign": {"agree": 2, "disagree": 0}, "on_each_pair's_order": {"agree": 1, "disagree": 0}, "mean_difference": 0.16, "mean_absolute_difference_as_percent_of_the_mean_size": 7.8, "mean_absolute_difference_in_changes_between_members_as_percent_of_their_mean_size": 4.5}}}]}